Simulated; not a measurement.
{"material": "AuCu on CdS(0001)", "family": "metallic compounds on III–V and II–VI semiconductors", "design": {"semiconductor": "CdS", "face": "(0001)", "contact": "AuCu"}, "name": "AuCu on CdS(0001)", "semiconductor": "CdS", "semiconductor_face": "(0001)", "contact": "AuCu", "contact_structure": "relaxed from COD 9004223", "contact_space_group": "P4/mmm", "spin": "none, so any magnetic order is left out", "terminating_element": null, "segregated_element": null, "method": "Periodic cells of alternating semiconductor and contact, each with two interfaces and its own orientation of the contact, which takes the strain. The learned potential PET-MAD chose each cell's endings and arrangement. Our DFT code then relaxed all but the semiconductor's middle in r²SCAN (PAW, 480 eV). A barrier joins r²SCAN's Fermi level to the bulk's HSE06 band edges through the electrostatic potential in that middle, with spin–orbit coupling in the valence edge. It is the named face's, and the interface energy is the mean of that face's and the opposite one's. The interface energy is against the bulk semiconductor and the strained contact, whose strain energy is the learned potential's, at the chemical potentials given, which are in the middle of any range that is left free, and against the pure element for any added atoms. That with no reservoir has each cell at the potentials that favour it least, of those that the two crystals allow. A relaxation has settled once its forces are under 0.12 eV/Å and the next step promises under 0.03 eV, or once they are under 0.35 eV/Å and two steps have gained under 0.03 eV.", "check_against_measurements": {"summary": "This method failed its comparison with measurements on such contacts. Against 47 published barriers of cleanly laid contacts on III–V crystals, nearly all pure metals and two on an antimony-covered face, it was 0.30 eV off (root mean square), and 0.19 eV too low on average. The difference between two contacts on one crystal was 0.22 eV off, which is worse than the 0.17 eV of predicting none, though the difference between two semiconductors under one metal did beat that. These compounds, the ordered alloys and interface energies are unchecked. So these values are this method's, and aren't known to be a real contact's.", "properties": {}}, "notes": ["on this polar face the barrier is rough, as the potential's slope in the semiconductor's middle is followed in a straight line to the face", "every interface is clean and at 0 K; the search lets the outer 3 to 4 Å of each crystal mix, which for a reactive metal can take up most or all of the contact, as that may be only 11 Å thick", "the search is short and can miss the lowest arrangement, and the barriers have no image lowering or band bending", "the k-mesh is shifted to leave out the zone's centre, so states at a band's very edge aren't sampled; a negative barrier means that the Fermi level lies in the band, and its size is rough", "VASP supplied the band edges' small steps from the k-mesh to the true extrema, and the spin–orbit shift", "the search could add or remove outer atoms, so the element that meets the contact needn't be the one that usually ends this face", "the comparison with measurements above has no II–VI crystal; in a separate one, electron barriers on ZnS, ZnTe and CdTe were nearly 0.4 eV too low"], "caution": "Some of these results are doubtful; see the notes after them.", "electron_barrier_eV": 0.62, "hole_barrier_eV": 1.54, "hse06_band_gap_eV": 2.16, "interface_energy_J_per_m2": 0.75, "interface_energy_with_no_reservoir_J_per_m2": 0.86, "values_are": "means over the cells", "cells_without_a_result": 0, "barrier_standard_error_eV": 0.15, "barrier_standard_error_is": "from these cells' scatter", "chemical_potentials_against_the_elements_eV": {"Cd": -0.81, "S": -0.81, "Au": -0.06, "Cu": -0.06}, "cells": [{"contact_face": "(100)", "contact_strains_percent": [3.6, -3.7], "area_angstrom2": 60.2, "formula": "Au24Cd32Cu26S32", "electron_barrier_eV": 0.22, "hole_barrier_eV": 1.94, "interface_energy_J_per_m2": 0.69, "rough_electron_barrier_at_the_opposite_face_eV": 0.46, "k_mesh": [4, 4, 1], "largest_force_eV_per_angstrom": 0.061, "relaxation_settled": true, "thickest_mixed_layer_angstrom": 0.0, "contact_atoms": 50, "contact_atoms_over_3.6_angstrom_from_the_semiconductors": 36, "structure_from_the_learned_potential": {"lattice_angstrom": [[0.0, 7.223, 0.0], [-8.341, 0.0, 0.0], [-2.052, 1.264, 39.416]], "species": ["Cu", "Cu", "Cu", "Cu", "Cu", "Cu", "Au", "Au", "Au", "Au", "Au", "Au", "Cu", "Cu", "Cu", "Cu", "Cu", "S", "S", "S", "S", "Cd", "Cd", "Cd", "Cd", "S", "S", "S", "S", "Cd", "Cd", "Cd", "Cd", "S", "S", "S", "S", "Cd", "Cd", "Cd", "Cd", "S", "S", "S", "S", "Cd", "Cd", "Cd", "Cd", "S", "S", "S", "S", "Cd", "Cd", "Cd", "Cd", "S", "S", "S", "S", "Cd", "Cd", "Cd", "Cd", "S", "S", "S", "S", "Cd", "Cd", "Cd", "Cd", "S", "S", "S", "S", "Cd", "Cd", "Cd", "Cd", "Cu", "Cu", "Cu", "Au", "Au", "Au", "Au", "Au", "Au", "Cu", "Cu", "Cu", "Cu", "Cu", "Cu", "Au", "Au", "Au", "Au", "Au", "Au", "Cu", "Cu", "Cu", "Cu", "Cu", "Cu", "Au", "Au", "Au", "Au", "Au", "Au"], "cartesian_positions_angstrom": [[-6.925, 6.08, -17.112], [-1.429, 6.08, -17.108], [-4.173, 6.08, -17.102], [-6.964, 2.469, -17.077], [-1.388, 2.469, -17.075], [-4.177, 2.469, -17.072], [-8.344, 0.603, -15.677], [-8.344, 4.33, -15.668], [-5.552, 4.284, -15.648], [-5.552, 0.65, -15.65], [-2.798, 4.28, -15.646], [-2.797, 0.655, -15.648], [-1.348, 2.467, -14.337], [-6.996, 2.466, -14.336], [-4.183, 2.468, -14.35], [-1.416, 6.082, -14.347], [-6.937, 6.082, -14.344], [-8.346, 2.409, -12.428], [-2.064, 6.068, -12.24], [-6.285, 6.068, -12.238], [-4.176, 2.445, -12.157], [-4.175, 7.236, -11.44], [-2.075, 3.684, -11.418], [-6.277, 3.683, -11.418], [-8.346, 0.048, -11.367], [-2.08, 3.614, -8.888], [-4.174, 7.218, -8.888], [-6.269, 3.615, -8.888], [-0.004, 0.02, -8.848], [-4.175, 2.405, -8.056], [-6.256, 6.024, -8.044], [-2.093, 6.024, -8.044], [-8.345, 2.425, -8.031], [-6.256, 6.019, -5.5], [-8.341, 2.408, -5.5], [-2.085, 6.019, -5.5], [-4.17, 2.408, -5.5], [-4.17, 7.223, -4.666], [-6.256, 3.612, -4.666], [0.0, 0.0, -4.666], [-2.085, 3.612, -4.666], [-4.17, 7.223, -2.112], [-6.256, 3.612, -2.112], [0.0, 0.0, -2.112], [-2.085, 3.612, -2.112], [-6.256, 6.019, -1.277], [-8.341, 2.408, -1.277], [-2.085, 6.019, -1.277], [-4.17, 2.408, -1.277], [-6.256, 6.019, 1.277], [-8.341, 2.408, 1.277], [-2.085, 6.019, 1.277], [-4.17, 2.408, 1.277], [-4.17, 7.223, 2.112], [-6.256, 3.612, 2.112], [0.0, 0.0, 2.112], [-2.085, 3.612, 2.112], [-4.17, 7.223, 4.666], [-6.256, 3.612, 4.666], [0.0, 0.0, 4.666], [-2.085, 3.612, 4.666], [-6.256, 6.019, 5.5], [-8.341, 2.408, 5.5], [-2.085, 6.019, 5.5], [-4.17, 2.408, 5.5], [-8.304, 2.385, 8.056], [-4.191, 2.385, 8.057], [-2.076, 6.034, 8.07], [-6.246, 6.017, 8.081], [-2.078, 3.591, 8.728], [-6.248, 3.615, 8.868], [-8.326, 7.218, 8.89], [-4.166, 7.217, 8.892], [-2.072, 3.456, 11.277], [-6.246, 3.621, 11.468], [-8.314, 7.208, 11.486], [-4.161, 7.207, 11.488], [-2.065, 5.76, 12.128], [-4.082, 2.471, 12.444], [-0.069, 2.473, 12.457], [-6.237, 6.128, 12.545], [-6.231, 3.698, 13.787], [-0.724, 0.145, 13.81], [-3.394, 0.15, 13.813], [-2.053, 2.15, 14.913], [-2.055, 5.39, 14.981], [-4.829, 5.536, 15.016], [-7.62, 5.543, 15.019], [-4.829, 1.93, 15.077], [-7.617, 1.918, 15.077], [-3.413, 0.12, 16.428], [-0.699, 0.12, 16.432], [-6.227, 3.742, 16.481], [-6.222, 0.113, 16.491], [-0.658, 3.745, 16.517], [-3.45, 3.746, 16.519], [-7.617, 5.551, 17.937], [-7.616, 1.911, 17.943], [-2.054, 5.557, 17.926], [-2.054, 1.91, 17.907], [-4.831, 5.551, 17.937], [-4.832, 1.911, 17.943], [-0.664, 3.73, 19.382], [-0.677, 0.123, 19.399], [-3.448, 3.73, 19.383], [-3.435, 0.123, 19.4], [-6.226, 3.735, 19.382], [-6.226, 0.116, 19.402], [-7.615, 5.529, 20.837], [-7.614, 1.936, 20.835], [-2.055, 5.526, 20.836], [-2.055, 1.939, 20.832], [-4.835, 5.529, 20.838], [-4.836, 1.935, 20.836]]}, "structure_relaxed_in_r2scan": {"lattice_angstrom": [[0.0, 7.223, 0.0], [-8.341, 0.0, 0.0], [-2.051, 1.25, 39.395]], "species": ["Cu", "Cu", "Cu", "Cu", "Cu", "Cu", "Au", "Au", "Au", "Au", "Au", "Au", "Cu", "Cu", "Cu", "Cu", "Cu", "S", "S", "S", "S", "Cd", "Cd", "Cd", "Cd", "S", "S", "S", "S", "Cd", "Cd", "Cd", "Cd", "S", "S", "S", "S", "Cd", "Cd", "Cd", "Cd", "S", "S", "S", "S", "Cd", "Cd", "Cd", "Cd", "S", "S", "S", "S", "Cd", "Cd", "Cd", "Cd", "S", "S", "S", "S", "Cd", "Cd", "Cd", "Cd", "S", "S", "S", "S", "Cd", "Cd", "Cd", "Cd", "S", "S", "S", "S", "Cd", "Cd", "Cd", "Cd", "Cu", "Cu", "Cu", "Au", "Au", "Au", "Au", "Au", "Au", "Cu", "Cu", "Cu", "Cu", "Cu", "Cu", "Au", "Au", "Au", "Au", "Au", "Au", "Cu", "Cu", "Cu", "Cu", "Cu", "Cu", "Au", "Au", "Au", "Au", "Au", "Au"], "cartesian_positions_angstrom": [[-6.931, 6.085, -17.107], [-1.42, 6.085, -17.106], [-4.175, 6.079, -17.082], [-6.966, 2.466, -17.056], [-1.384, 2.466, -17.056], [-4.176, 2.468, -17.08], [-8.346, 0.597, -15.668], [-8.346, 4.337, -15.677], [-5.554, 4.271, -15.659], [-5.557, 0.658, -15.661], [-2.798, 4.27, -15.658], [-2.794, 0.659, -15.66], [-1.341, 2.466, -14.349], [-7.008, 2.466, -14.35], [-4.178, 2.457, -14.364], [-1.435, 6.076, -14.35], [-6.917, 6.076, -14.349], [-8.345, 2.401, -12.419], [-2.056, 6.061, -12.229], [-6.294, 6.061, -12.229], [-4.175, 2.455, -12.162], [-4.175, 7.236, -11.49], [-2.064, 3.674, -11.433], [-6.285, 3.674, -11.432], [-8.345, 0.051, -11.376], [-2.081, 3.617, -8.877], [-4.174, 7.222, -8.902], [-6.266, 3.617, -8.877], [-0.003, 0.021, -8.836], [-4.174, 2.401, -8.07], [-6.248, 6.029, -8.058], [-2.099, 6.029, -8.058], [-8.344, 2.429, -8.04], [-6.256, 6.019, -5.5], [-8.341, 2.408, -5.5], [-2.085, 6.019, -5.5], [-4.17, 2.408, -5.5], [-4.17, 7.223, -4.666], [-6.256, 3.612, -4.666], [0.0, 0.0, -4.666], [-2.085, 3.612, -4.666], [-4.17, 7.223, -2.112], [-6.256, 3.612, -2.112], [0.0, 0.0, -2.112], [-2.085, 3.612, -2.112], [-6.256, 6.019, -1.277], [-8.341, 2.408, -1.277], [-2.085, 6.019, -1.277], [-4.17, 2.408, -1.277], [-6.256, 6.019, 1.277], [-8.341, 2.408, 1.277], [-2.085, 6.019, 1.277], [-4.17, 2.408, 1.277], [-4.17, 7.223, 2.112], [-6.256, 3.612, 2.112], [0.0, 0.0, 2.112], [-2.085, 3.612, 2.112], [-4.17, 7.223, 4.666], [-6.256, 3.612, 4.666], [0.0, 0.0, 4.666], [-2.085, 3.612, 4.666], [-6.256, 6.019, 5.5], [-8.341, 2.408, 5.5], [-2.085, 6.019, 5.5], [-4.17, 2.408, 5.5], [-8.302, 2.395, 8.04], [-4.195, 2.395, 8.04], [-2.077, 6.044, 8.054], [-6.247, 6.024, 8.064], [-2.078, 3.598, 8.736], [-6.248, 3.626, 8.911], [-8.326, 7.226, 8.918], [-4.168, 7.225, 8.918], [-2.07, 3.48, 11.263], [-6.243, 3.62, 11.483], [-8.313, 7.217, 11.484], [-4.162, 7.216, 11.485], [-2.066, 5.754, 12.208], [-4.062, 2.477, 12.476], [-0.08, 2.48, 12.484], [-6.237, 6.154, 12.583], [-6.232, 3.703, 13.802], [-0.709, 0.147, 13.824], [-3.41, 0.15, 13.827], [-2.056, 2.152, 14.895], [-2.058, 5.43, 15.022], [-4.839, 5.541, 15.018], [-7.616, 5.546, 15.022], [-4.827, 1.935, 15.089], [-7.626, 1.928, 15.089], [-3.41, 0.118, 16.441], [-0.705, 0.118, 16.442], [-6.228, 3.736, 16.51], [-6.224, 0.11, 16.465], [-0.653, 3.743, 16.51], [-3.458, 3.743, 16.512], [-7.618, 5.553, 17.921], [-7.618, 1.882, 17.935], [-2.056, 5.541, 17.923], [-2.056, 1.905, 17.878], [-4.835, 5.552, 17.92], [-4.834, 1.883, 17.935], [-0.642, 3.718, 19.369], [-0.706, 0.116, 19.415], [-3.47, 3.719, 19.369], [-3.406, 0.116, 19.415], [-6.226, 3.733, 19.379], [-6.226, 0.103, 19.408], [-7.616, 5.523, 20.828], [-7.617, 1.928, 20.822], [-2.056, 5.489, 20.83], [-2.056, 1.96, 20.828], [-4.836, 5.523, 20.828], [-4.835, 1.928, 20.822]]}}, {"contact_face": "(001)", "contact_strains_percent": [6.2, 2.2], "area_angstrom2": 90.4, "formula": "Au40Cd42Cu40S48", "electron_barrier_eV": 0.56, "hole_barrier_eV": 1.6, "interface_energy_J_per_m2": 0.74, "rough_electron_barrier_at_the_opposite_face_eV": 0.59, "k_mesh": [4, 4, 1], "largest_force_eV_per_angstrom": 0.048, "relaxation_settled": true, "thickest_mixed_layer_angstrom": 0.0, "contact_atoms": 80, "contact_atoms_over_3.6_angstrom_from_the_semiconductors": 54, "structure_from_the_learned_potential": {"lattice_angstrom": [[-8.341, 0.0, 0.0], [2.085, -10.835, 0.0], [-1.598, -0.6, 38.508]], "species": ["Au", "Au", "Au", "Au", "Au", "Au", "Au", "Au", "Au", "Au", "Cu", "Cu", "Cu", "Cu", "Cu", "Cu", "Cu", "Cu", "Cu", "Cu", "Au", "Au", "Au", "Au", "Au", "Au", "Au", "Au", "Au", "Au", "S", "S", "S", "S", "S", "S", "Cd", "Cd", "Cd", "Cd", "Cd", "Cd", "S", "S", "S", "S", "S", "S", "Cd", "Cd", "Cd", "Cd", "Cd", "Cd", "S", "S", "S", "S", "S", "S", "Cd", "Cd", "Cd", "Cd", "Cd", "Cd", "S", "S", "S", "S", "S", "S", "Cd", "Cd", "Cd", "Cd", "Cd", "Cd", "S", "S", "S", "S", "S", "S", "Cd", "Cd", "Cd", "Cd", "Cd", "Cd", "S", "S", "S", "S", "S", "S", "Cd", "Cd", "Cd", "Cd", "Cd", "Cd", "S", "S", "S", "S", "S", "S", "Cd", "Cd", "Cd", "Cd", "Cd", "Cd", "S", "S", "S", "S", "S", "S", "Cu", "Cu", "Cu", "Cu", "Cu", "Cu", "Cu", "Cu", "Cu", "Cu", "Au", "Au", "Au", "Au", "Au", "Au", "Au", "Au", "Au", "Au", "Cu", "Cu", "Cu", "Cu", "Cu", "Cu", "Cu", "Cu", "Cu", "Cu", "Au", "Au", "Au", "Au", "Au", "Au", "Au", "Au", "Au", "Au", "Cu", "Cu", "Cu", "Cu", "Cu", "Cu", "Cu", "Cu", "Cu", "Cu"], "cartesian_positions_angstrom": [[-1.155, -6.352, -17.82], [-5.325, -6.353, -17.82], [-5.302, -10.704, -17.81], [-1.132, -10.705, -17.809], [-3.201, -8.526, -17.813], [0.97, -8.527, -17.809], [-1.167, -2.015, -17.796], [-3.266, -4.202, -17.796], [-7.437, -4.201, -17.795], [-5.337, -2.015, -17.788], [0.934, -6.378, -16.207], [-3.236, -6.378, -16.206], [0.953, -10.664, -16.19], [-3.219, -10.657, -16.19], [-5.262, -8.538, -16.175], [-1.094, -8.536, -16.175], [-5.366, -4.153, -16.166], [-3.265, -2.074, -16.167], [-7.443, -2.072, -16.167], [-1.198, -4.149, -16.166], [-5.327, -6.36, -14.663], [-1.156, -6.359, -14.662], [-1.146, -10.693, -14.636], [-5.317, -10.693, -14.634], [-5.325, -2.009, -14.587], [0.952, -8.519, -14.566], [-1.155, -2.01, -14.58], [-3.218, -8.517, -14.563], [-7.42, -4.215, -14.568], [-3.251, -4.216, -14.566], [-6.24, -1.197, -12.328], [-2.071, -1.197, -12.324], [-6.353, -8.427, -12.266], [-2.183, -8.426, -12.264], [-0.006, -4.801, -12.285], [-4.176, -4.801, -12.284], [-0.078, -7.21, -11.43], [-4.249, -7.21, -11.431], [-0.017, 0.003, -11.422], [-4.188, 0.003, -11.422], [-2.088, -3.594, -11.408], [-6.259, -3.594, -11.409], [-0.048, -7.217, -8.878], [-4.219, -7.217, -8.879], [-8.322, 0.002, -8.879], [-4.152, 0.002, -8.879], [-2.093, -3.604, -8.866], [-6.264, -3.604, -8.867], [-2.133, -8.421, -8.052], [-6.304, -8.421, -8.052], [-4.179, -4.813, -8.049], [-0.009, -4.813, -8.048], [-2.067, -1.197, -8.046], [-6.237, -1.198, -8.046], [-6.256, -8.427, -5.5], [0.0, -4.816, -5.5], [-2.085, -8.427, -5.5], [-4.17, -4.816, -5.5], [-6.256, -1.204, -5.5], [-2.085, -1.204, -5.5], [-4.17, -7.223, -4.666], [-6.256, -3.612, -4.666], [0.0, -7.223, -4.666], [-2.085, -3.612, -4.666], [-2.085, -10.835, -4.666], [0.0, 0.0, -4.666], [-4.17, -7.223, -2.112], [-6.256, -3.612, -2.112], [0.0, -7.223, -2.112], [-2.085, -3.612, -2.112], [-2.085, -10.835, -2.112], [0.0, 0.0, -2.112], [-6.256, -8.427, -1.277], [0.0, -4.816, -1.277], [-2.085, -8.427, -1.277], [-4.17, -4.816, -1.277], [-6.256, -1.204, -1.277], [-2.085, -1.204, -1.277], [-6.256, -8.427, 1.277], [0.0, -4.816, 1.277], [-2.085, -8.427, 1.277], [-4.17, -4.816, 1.277], [-6.256, -1.204, 1.277], [-2.085, -1.204, 1.277], [-4.17, -7.223, 2.112], [-6.256, -3.612, 2.112], [0.0, -7.223, 2.112], [-2.085, -3.612, 2.112], [-2.085, -10.835, 2.112], [0.0, 0.0, 2.112], [-4.17, -7.223, 4.666], [-6.256, -3.612, 4.666], [0.0, -7.223, 4.666], [-2.085, -3.612, 4.666], [-2.085, -10.835, 4.666], [0.0, 0.0, 4.666], [-6.256, -8.427, 5.5], [0.0, -4.816, 5.5], [-2.085, -8.427, 5.5], [-4.17, -4.816, 5.5], [-6.256, -1.204, 5.5], [-2.085, -1.204, 5.5], [-6.314, -1.204, 8.033], [-2.142, -1.203, 8.034], [-6.071, -8.441, 8.056], [-1.897, -8.442, 8.056], [-0.113, -4.812, 8.079], [-4.283, -4.816, 8.08], [-3.978, -7.214, 8.833], [0.193, -7.209, 8.835], [-4.227, -0.008, 8.819], [-0.056, -0.008, 8.82], [-6.374, -3.601, 8.891], [-2.205, -3.6, 8.893], [-3.072, -7.118, 11.312], [1.101, -7.099, 11.313], [-4.651, -0.154, 11.358], [-0.481, -0.149, 11.359], [-6.721, -3.188, 11.398], [-2.548, -3.193, 11.401], [-4.67, -2.509, 12.231], [-0.501, -2.512, 12.24], [-2.794, -5.14, 12.387], [-2.609, -0.351, 12.382], [-6.782, -0.372, 12.389], [-6.959, -5.125, 12.41], [-0.849, -7.028, 12.469], [-5.02, -7.025, 12.471], [1.399, -9.041, 12.469], [-2.768, -9.052, 12.482], [-0.69, -4.763, 14.145], [-4.85, -4.761, 14.147], [-6.895, -2.623, 14.196], [-2.726, -2.616, 14.196], [-4.844, -9.148, 14.244], [-0.669, -9.144, 14.248], [-4.802, -0.458, 14.251], [-0.633, -0.459, 14.25], [-2.774, -6.987, 14.304], [-6.944, -6.991, 14.305], [-6.943, -4.783, 15.801], [-0.644, -2.63, 15.811], [-2.771, -4.781, 15.807], [-4.813, -2.628, 15.813], [-6.889, -0.495, 15.84], [-2.718, -0.492, 15.843], [-4.86, -6.928, 15.843], [-0.691, -6.924, 15.843], [-2.752, -9.142, 15.865], [1.422, -9.143, 15.869], [-6.909, -2.646, 17.459], [-4.827, -9.131, 17.479], [-0.639, -0.468, 17.469], [-2.738, -2.644, 17.462], [-4.853, -4.779, 17.464], [-6.94, -6.949, 17.457], [-0.658, -9.129, 17.476], [-4.81, -0.467, 17.469], [-0.68, -4.778, 17.465], [-2.77, -6.95, 17.457], [-0.663, -2.63, 19.088], [1.438, -9.126, 19.081], [-2.73, -0.466, 19.079], [-4.838, -2.63, 19.088], [-6.941, -4.788, 19.089], [-0.677, -6.955, 19.076], [-2.73, -9.126, 19.083], [-6.899, -0.47, 19.08], [-2.77, -4.79, 19.087], [-4.848, -6.955, 19.074]]}, "structure_relaxed_in_r2scan": {"lattice_angstrom": [[-8.341, 0.0, 0.0], [2.085, -10.835, 0.0], [-1.601, -0.605, 38.579]], "species": ["Au", "Au", "Au", "Au", "Au", "Au", "Au", "Au", "Au", "Au", "Cu", "Cu", "Cu", "Cu", "Cu", "Cu", "Cu", "Cu", "Cu", "Cu", "Au", "Au", "Au", "Au", "Au", "Au", "Au", "Au", "Au", "Au", "S", "S", "S", "S", "S", "S", "Cd", "Cd", "Cd", "Cd", "Cd", "Cd", "S", "S", "S", "S", "S", "S", "Cd", "Cd", "Cd", "Cd", "Cd", "Cd", "S", "S", "S", "S", "S", "S", "Cd", "Cd", "Cd", "Cd", "Cd", "Cd", "S", "S", "S", "S", "S", "S", "Cd", "Cd", "Cd", "Cd", "Cd", "Cd", "S", "S", "S", "S", "S", "S", "Cd", "Cd", "Cd", "Cd", "Cd", "Cd", "S", "S", "S", "S", "S", "S", "Cd", "Cd", "Cd", "Cd", "Cd", "Cd", "S", "S", "S", "S", "S", "S", "Cd", "Cd", "Cd", "Cd", "Cd", "Cd", "S", "S", "S", "S", "S", "S", "Cu", "Cu", "Cu", "Cu", "Cu", "Cu", "Cu", "Cu", "Cu", "Cu", "Au", "Au", "Au", "Au", "Au", "Au", "Au", "Au", "Au", "Au", "Cu", "Cu", "Cu", "Cu", "Cu", "Cu", "Cu", "Cu", "Cu", "Cu", "Au", "Au", "Au", "Au", "Au", "Au", "Au", "Au", "Au", "Au", "Cu", "Cu", "Cu", "Cu", "Cu", "Cu", "Cu", "Cu", "Cu", "Cu"], "cartesian_positions_angstrom": [[-1.163, -6.348, -17.848], [-5.333, -6.35, -17.849], [-5.281, -10.705, -17.841], [-1.111, -10.705, -17.84], [-3.171, -8.525, -17.86], [1.0, -8.526, -17.854], [-1.172, -2.01, -17.826], [-3.283, -4.209, -17.83], [-7.455, -4.209, -17.83], [-5.342, -2.009, -17.819], [0.927, -6.392, -16.235], [-3.244, -6.393, -16.235], [0.979, -10.644, -16.227], [-3.193, -10.637, -16.227], [-5.22, -8.54, -16.202], [-1.054, -8.538, -16.203], [-5.395, -4.134, -16.19], [-3.274, -2.101, -16.195], [-7.451, -2.1, -16.195], [-1.225, -4.13, -16.189], [-5.334, -6.356, -14.705], [-1.163, -6.354, -14.705], [-1.124, -10.706, -14.688], [-5.294, -10.707, -14.685], [-5.328, -1.996, -14.614], [0.99, -8.521, -14.581], [-1.159, -1.996, -14.607], [-3.18, -8.52, -14.577], [-7.45, -4.227, -14.588], [-3.28, -4.228, -14.588], [-6.22, -1.208, -12.305], [-2.049, -1.209, -12.301], [-6.381, -8.428, -12.228], [-2.21, -8.427, -12.226], [0.022, -4.796, -12.252], [-4.149, -4.795, -12.251], [-0.105, -7.207, -11.427], [-4.276, -7.206, -11.427], [0.005, -0.002, -11.431], [-4.166, -0.003, -11.432], [-2.063, -3.598, -11.398], [-6.234, -3.597, -11.4], [-0.045, -7.216, -8.868], [-4.216, -7.216, -8.868], [-8.319, 0.002, -8.878], [-4.148, 0.002, -8.879], [-2.086, -3.604, -8.852], [-6.257, -3.603, -8.854], [-2.129, -8.422, -8.057], [-6.3, -8.422, -8.056], [-4.173, -4.813, -8.049], [-0.002, -4.813, -8.049], [-2.064, -1.193, -8.049], [-6.234, -1.193, -8.049], [-6.256, -8.427, -5.5], [0.0, -4.816, -5.5], [-2.085, -8.427, -5.5], [-4.17, -4.816, -5.5], [-6.256, -1.204, -5.5], [-2.085, -1.204, -5.5], [-4.17, -7.223, -4.666], [-6.256, -3.612, -4.666], [0.0, -7.223, -4.666], [-2.085, -3.612, -4.666], [-2.085, -10.835, -4.666], [0.0, 0.0, -4.666], [-4.17, -7.223, -2.112], [-6.256, -3.612, -2.112], [0.0, -7.223, -2.112], [-2.085, -3.612, -2.112], [-2.085, -10.835, -2.112], [0.0, 0.0, -2.112], [-6.256, -8.427, -1.277], [0.0, -4.816, -1.277], [-2.085, -8.427, -1.277], [-4.17, -4.816, -1.277], [-6.256, -1.204, -1.277], [-2.085, -1.204, -1.277], [-6.256, -8.427, 1.277], [0.0, -4.816, 1.277], [-2.085, -8.427, 1.277], [-4.17, -4.816, 1.277], [-6.256, -1.204, 1.277], [-2.085, -1.204, 1.277], [-4.17, -7.223, 2.112], [-6.256, -3.612, 2.112], [0.0, -7.223, 2.112], [-2.085, -3.612, 2.112], [-2.085, -10.835, 2.112], [0.0, 0.0, 2.112], [-4.17, -7.223, 4.666], [-6.256, -3.612, 4.666], [0.0, -7.223, 4.666], [-2.085, -3.612, 4.666], [-2.085, -10.835, 4.666], [0.0, 0.0, 4.666], [-6.256, -8.427, 5.5], [0.0, -4.816, 5.5], [-2.085, -8.427, 5.5], [-4.17, -4.816, 5.5], [-6.256, -1.204, 5.5], [-2.085, -1.204, 5.5], [-6.309, -1.202, 8.024], [-2.138, -1.202, 8.024], [-6.076, -8.437, 8.045], [-1.904, -8.437, 8.045], [-0.102, -4.813, 8.064], [-4.272, -4.814, 8.064], [-3.991, -7.213, 8.854], [0.18, -7.211, 8.855], [-4.22, -0.006, 8.841], [-0.05, -0.007, 8.841], [-6.36, -3.604, 8.892], [-2.19, -3.603, 8.892], [-3.115, -7.105, 11.306], [1.057, -7.097, 11.307], [-4.628, -0.131, 11.367], [-0.458, -0.128, 11.368], [-6.724, -3.204, 11.384], [-2.552, -3.207, 11.385], [-4.682, -2.56, 12.274], [-0.512, -2.561, 12.278], [-2.782, -5.138, 12.431], [-2.593, -0.364, 12.404], [-6.765, -0.374, 12.406], [-6.95, -5.131, 12.441], [-0.845, -7.006, 12.531], [-5.016, -7.004, 12.53], [1.406, -9.026, 12.5], [-2.762, -9.03, 12.504], [-0.688, -4.741, 14.114], [-4.853, -4.741, 14.116], [-6.887, -2.601, 14.181], [-2.717, -2.598, 14.179], [-4.836, -9.155, 14.21], [-0.664, -9.153, 14.214], [-4.788, -0.467, 14.248], [-0.618, -0.467, 14.248], [-2.784, -6.996, 14.329], [-6.954, -6.998, 14.33], [-6.947, -4.784, 15.776], [-0.63, -2.619, 15.802], [-2.775, -4.782, 15.779], [-4.798, -2.618, 15.803], [-6.868, -0.499, 15.835], [-2.697, -0.499, 15.836], [-4.875, -6.921, 15.838], [-0.705, -6.916, 15.836], [-2.747, -9.158, 15.844], [1.427, -9.159, 15.846], [-6.896, -2.66, 17.45], [-4.822, -9.134, 17.465], [-0.623, -0.464, 17.472], [-2.726, -2.658, 17.454], [-4.855, -4.774, 17.449], [-6.956, -6.953, 17.46], [-0.652, -9.132, 17.46], [-4.794, -0.464, 17.472], [-0.683, -4.774, 17.45], [-2.785, -6.954, 17.459], [-0.66, -2.63, 19.111], [1.456, -9.125, 19.104], [-2.709, -0.479, 19.097], [-4.835, -2.631, 19.11], [-6.952, -4.792, 19.112], [-0.695, -6.956, 19.094], [-2.71, -9.124, 19.106], [-6.879, -0.485, 19.098], [-2.782, -4.795, 19.11], [-4.865, -6.955, 19.093]]}}, {"contact_face": "(100)", "contact_strains_percent": [4.9, -4.9], "area_angstrom2": 90.4, "formula": "Au45Cd48Cu43S48", "electron_barrier_eV": 0.84, "hole_barrier_eV": 1.32, "interface_energy_J_per_m2": 0.69, "rough_electron_barrier_at_the_opposite_face_eV": 0.52, "k_mesh": [4, 4, 1], "largest_force_eV_per_angstrom": 0.034, "relaxation_settled": true, "thickest_mixed_layer_angstrom": 0.0, "contact_atoms": 88, "contact_atoms_over_3.6_angstrom_from_the_semiconductors": 68, "structure_from_the_learned_potential": {"lattice_angstrom": [[-8.341, 0.0, 0.0], [2.085, -10.835, 0.0], [-2.857, -3.64, 41.806]], "species": ["Cu", "Cu", "Cu", "Cu", "Cu", "Cu", "Cu", "Cu", "Cu", "Au", "Au", "Au", "Au", "Au", "Au", "Au", "Au", "Au", "Cu", "Cu", "Cu", "Cu", "Cu", "Cu", "Cu", "S", "S", "S", "S", "S", "S", "Cd", "Cd", "Cd", "Cd", "Cd", "Cd", "S", "S", "S", "S", "S", "S", "Cd", "Cd", "Cd", "Cd", "Cd", "Cd", "S", "S", "S", "S", "S", "S", "Cd", "Cd", "Cd", "Cd", "Cd", "Cd", "S", "S", "S", "S", "S", "S", "Cd", "Cd", "Cd", "Cd", "Cd", "Cd", "S", "S", "S", "S", "S", "S", "Cd", "Cd", "Cd", "Cd", "Cd", "Cd", "S", "S", "S", "S", "S", "S", "Cd", "Cd", "Cd", "Cd", "Cd", "Cd", "S", "S", "S", "S", "S", "S", "Cd", "Cd", "Cd", "Cd", "Cd", "Cd", "S", "S", "S", "S", "S", "S", "Cd", "Cd", "Cd", "Cd", "Cd", "Cd", "Au", "Au", "Au", "Au", "Au", "Au", "Au", "Au", "Au", "Cu", "Cu", "Cu", "Cu", "Cu", "Cu", "Cu", "Cu", "Cu", "Au", "Au", "Au", "Au", "Au", "Au", "Au", "Au", "Au", "Cu", "Cu", "Cu", "Cu", "Cu", "Cu", "Cu", "Cu", "Cu", "Au", "Au", "Au", "Au", "Au", "Au", "Au", "Au", "Au", "Cu", "Cu", "Cu", "Cu", "Cu", "Cu", "Cu", "Cu", "Cu", "Au", "Au", "Au", "Au", "Au", "Au", "Au", "Au", "Au"], "cartesian_positions_angstrom": [[-5.054, -4.757, -17.114], [-5.374, -8.366, -17.102], [-2.305, -4.766, -17.1], [0.221, -8.356, -17.096], [0.422, -4.768, -17.096], [-7.64, -1.131, -17.079], [-2.52, -8.354, -17.09], [-4.878, -1.158, -17.078], [-2.09, -1.144, -17.082], [-6.366, -3.011, -15.678], [-4.066, -10.126, -15.667], [-6.613, -6.534, -15.679], [-3.812, -6.577, -15.678], [-1.286, -10.186, -15.659], [-0.806, -2.936, -15.66], [-3.564, -2.979, -15.63], [1.471, -10.155, -15.628], [-1.043, -6.565, -15.63], [-5.368, -8.344, -14.346], [-2.567, -8.37, -14.348], [0.471, -4.748, -14.35], [-7.599, -1.136, -14.321], [-2.096, -1.146, -14.338], [-4.913, -1.162, -14.316], [-5.059, -4.772, -14.331], [-6.262, -1.214, -12.418], [-6.198, -8.384, -12.291], [-4.238, -4.792, -12.272], [-0.028, -4.78, -12.217], [-2.1, -8.37, -12.206], [-2.096, -1.168, -12.148], [0.037, -7.203, -11.477], [-2.147, -3.609, -11.45], [-6.247, -10.752, -11.429], [-2.11, -10.761, -11.408], [-6.286, -3.591, -11.375], [-4.175, -7.157, -11.341], [0.008, -7.228, -8.915], [-0.001, 0.005, -8.898], [-2.099, -3.616, -8.895], [-4.188, 0.001, -8.881], [-6.278, -3.591, -8.854], [-4.17, -7.208, -8.82], [-2.091, -1.21, -8.06], [-0.022, -4.829, -8.052], [-2.069, -8.419, -8.049], [-6.264, -8.424, -8.043], [-4.185, -4.788, -8.04], [-6.271, -1.186, -8.034], [-6.256, -8.427, -5.5], [0.0, -4.816, -5.5], [-2.085, -8.427, -5.5], [-4.17, -4.816, -5.5], [-6.256, -1.204, -5.5], [-2.085, -1.204, -5.5], [-4.17, -7.223, -4.666], [-6.256, -3.612, -4.666], [0.0, -7.223, -4.666], [-2.085, -3.612, -4.666], [-2.085, -10.835, -4.666], [0.0, 0.0, -4.666], [-4.17, -7.223, -2.112], [-6.256, -3.612, -2.112], [0.0, -7.223, -2.112], [-2.085, -3.612, -2.112], [-2.085, -10.835, -2.112], [0.0, 0.0, -2.112], [-6.256, -8.427, -1.277], [0.0, -4.816, -1.277], [-2.085, -8.427, -1.277], [-4.17, -4.816, -1.277], [-6.256, -1.204, -1.277], [-2.085, -1.204, -1.277], [-6.256, -8.427, 1.277], [0.0, -4.816, 1.277], [-2.085, -8.427, 1.277], [-4.17, -4.816, 1.277], [-6.256, -1.204, 1.277], [-2.085, -1.204, 1.277], [-4.17, -7.223, 2.112], [-6.256, -3.612, 2.112], [0.0, -7.223, 2.112], [-2.085, -3.612, 2.112], [-2.085, -10.835, 2.112], [0.0, 0.0, 2.112], [-4.17, -7.223, 4.666], [-6.256, -3.612, 4.666], [0.0, -7.223, 4.666], [-2.085, -3.612, 4.666], [-2.085, -10.835, 4.666], [0.0, 0.0, 4.666], [-6.256, -8.427, 5.5], [0.0, -4.816, 5.5], [-2.085, -8.427, 5.5], [-4.17, -4.816, 5.5], [-6.256, -1.204, 5.5], [-2.085, -1.204, 5.5], [-2.085, -1.221, 8.051], [-2.076, -8.442, 8.051], [-4.147, -4.822, 8.053], [-0.001, -4.826, 8.052], [-6.238, -1.204, 8.056], [-6.256, -8.43, 8.056], [-6.246, -3.626, 8.821], [-8.341, -0.012, 8.838], [-4.158, -7.234, 8.848], [-0.003, -7.229, 8.88], [-2.065, -10.84, 8.892], [-2.071, -3.616, 8.901], [-6.261, -3.626, 11.391], [-0.021, -0.031, 11.404], [-4.173, -7.215, 11.416], [-0.028, -7.251, 11.442], [-2.049, -10.828, 11.455], [-2.055, -3.627, 11.46], [-6.25, -1.185, 12.274], [-6.246, -8.436, 12.289], [-4.193, -4.773, 12.368], [0.054, -4.839, 12.414], [-2.143, -8.404, 12.48], [-2.068, -1.214, 12.494], [-6.202, -2.951, 14.482], [1.675, -10.18, 14.49], [-3.653, -6.58, 14.485], [-6.435, -6.552, 14.477], [-3.886, -10.162, 14.486], [-0.633, -2.927, 14.487], [-0.885, -6.572, 14.497], [-3.43, -2.926, 14.493], [-1.094, -10.175, 14.5], [-4.909, -4.772, 15.883], [0.607, -4.768, 15.882], [-5.194, -8.382, 15.895], [-2.163, -4.775, 15.898], [-2.377, -8.386, 15.905], [-7.455, -1.161, 15.905], [0.413, -8.388, 15.911], [-1.92, -1.155, 15.91], [-4.729, -1.159, 15.913], [-6.214, -3.007, 17.392], [-3.669, -6.601, 17.395], [-6.446, -6.566, 17.394], [-0.881, -6.593, 17.398], [-0.656, -2.976, 17.399], [1.667, -10.218, 17.4], [-3.43, -2.975, 17.398], [-1.12, -10.204, 17.404], [-3.895, -10.18, 17.4], [-4.717, -1.176, 18.842], [-2.39, -8.39, 18.857], [-2.163, -4.786, 18.843], [-1.929, -1.175, 18.856], [0.391, -8.394, 18.844], [0.615, -4.782, 18.855], [-7.483, -1.181, 18.845], [-5.182, -8.388, 18.848], [-4.936, -4.787, 18.853], [-6.214, -2.98, 20.306], [-3.898, -10.201, 20.304], [-3.666, -6.585, 20.309], [-3.434, -2.979, 20.309], [-1.118, -10.201, 20.306], [-0.886, -6.584, 20.311], [-0.654, -2.983, 20.313], [1.664, -10.201, 20.303], [-6.447, -6.587, 20.311], [-4.712, -1.174, 21.766], [-2.393, -8.39, 21.771], [-2.167, -4.78, 21.78], [-1.928, -1.178, 21.772], [0.385, -8.391, 21.77], [0.623, -4.785, 21.781], [-7.492, -1.178, 21.768], [-5.172, -8.394, 21.767], [-4.943, -4.782, 21.778], [-6.218, -2.977, 23.219], [-3.899, -10.203, 23.207], [-3.666, -6.587, 23.218], [-3.441, -2.975, 23.226], [-1.119, -10.198, 23.203], [-0.887, -6.586, 23.22], [-0.655, -2.979, 23.224], [1.662, -10.207, 23.2], [-6.441, -6.59, 23.224]]}, "structure_relaxed_in_r2scan": {"lattice_angstrom": [[-8.341, 0.0, 0.0], [2.085, -10.835, 0.0], [-2.845, -3.637, 41.785]], "species": ["Cu", "Cu", "Cu", "Cu", "Cu", "Cu", "Cu", "Cu", "Cu", "Au", "Au", "Au", "Au", "Au", "Au", "Au", "Au", "Au", "Cu", "Cu", "Cu", "Cu", "Cu", "Cu", "Cu", "S", "S", "S", "S", "S", "S", "Cd", "Cd", "Cd", "Cd", "Cd", "Cd", "S", "S", "S", "S", "S", "S", "Cd", "Cd", "Cd", "Cd", "Cd", "Cd", "S", "S", "S", "S", "S", "S", "Cd", "Cd", "Cd", "Cd", "Cd", "Cd", "S", "S", "S", "S", "S", "S", "Cd", "Cd", "Cd", "Cd", "Cd", "Cd", "S", "S", "S", "S", "S", "S", "Cd", "Cd", "Cd", "Cd", "Cd", "Cd", "S", "S", "S", "S", "S", "S", "Cd", "Cd", "Cd", "Cd", "Cd", "Cd", "S", "S", "S", "S", "S", "S", "Cd", "Cd", "Cd", "Cd", "Cd", "Cd", "S", "S", "S", "S", "S", "S", "Cd", "Cd", "Cd", "Cd", "Cd", "Cd", "Au", "Au", "Au", "Au", "Au", "Au", "Au", "Au", "Au", "Cu", "Cu", "Cu", "Cu", "Cu", "Cu", "Cu", "Cu", "Cu", "Au", "Au", "Au", "Au", "Au", "Au", "Au", "Au", "Au", "Cu", "Cu", "Cu", "Cu", "Cu", "Cu", "Cu", "Cu", "Cu", "Au", "Au", "Au", "Au", "Au", "Au", "Au", "Au", "Au", "Cu", "Cu", "Cu", "Cu", "Cu", "Cu", "Cu", "Cu", "Cu", "Au", "Au", "Au", "Au", "Au", "Au", "Au", "Au", "Au"], "cartesian_positions_angstrom": [[-5.048, -4.758, -17.103], [-5.392, -8.364, -17.096], [-2.306, -4.766, -17.09], [0.224, -8.361, -17.084], [0.408, -4.757, -17.094], [-7.625, -1.129, -17.06], [-2.52, -8.367, -17.091], [-4.89, -1.162, -17.062], [-2.099, -1.144, -17.08], [-6.362, -3.021, -15.67], [-4.072, -10.11, -15.664], [-6.618, -6.506, -15.697], [-3.822, -6.606, -15.698], [-1.294, -10.194, -15.668], [-0.805, -2.919, -15.671], [-3.56, -2.98, -15.629], [1.468, -10.158, -15.629], [-1.047, -6.569, -15.632], [-5.395, -8.328, -14.355], [-2.554, -8.369, -14.354], [0.444, -4.747, -14.36], [-7.59, -1.134, -14.338], [-2.096, -1.144, -14.348], [-4.921, -1.157, -14.343], [-5.042, -4.791, -14.337], [-6.253, -1.213, -12.424], [-6.188, -8.387, -12.284], [-4.241, -4.789, -12.269], [-0.017, -4.778, -12.216], [-2.1, -8.364, -12.206], [-2.093, -1.161, -12.154], [0.044, -7.205, -11.496], [-2.142, -3.608, -11.48], [-6.236, -10.759, -11.437], [-2.111, -10.758, -11.421], [-6.282, -3.581, -11.377], [-4.172, -7.153, -11.346], [0.009, -7.224, -8.916], [0.001, 0.008, -8.894], [-2.097, -3.613, -8.904], [-4.186, 0.004, -8.88], [-6.276, -3.589, -8.848], [-4.169, -7.206, -8.817], [-2.089, -1.211, -8.063], [-0.024, -4.826, -8.056], [-2.065, -8.416, -8.052], [-6.266, -8.419, -8.046], [-4.177, -4.784, -8.043], [-6.268, -1.182, -8.035], [-6.256, -8.427, -5.5], [0.0, -4.816, -5.5], [-2.085, -8.427, -5.5], [-4.17, -4.816, -5.5], [-6.256, -1.204, -5.5], [-2.085, -1.204, -5.5], [-4.17, -7.223, -4.666], [-6.256, -3.612, -4.666], [0.0, -7.223, -4.666], [-2.085, -3.612, -4.666], [-2.085, -10.835, -4.666], [0.0, 0.0, -4.666], [-4.17, -7.223, -2.112], [-6.256, -3.612, -2.112], [0.0, -7.223, -2.112], [-2.085, -3.612, -2.112], [-2.085, -10.835, -2.112], [0.0, 0.0, -2.112], [-6.256, -8.427, -1.277], [0.0, -4.816, -1.277], [-2.085, -8.427, -1.277], [-4.17, -4.816, -1.277], [-6.256, -1.204, -1.277], [-2.085, -1.204, -1.277], [-6.256, -8.427, 1.277], [0.0, -4.816, 1.277], [-2.085, -8.427, 1.277], [-4.17, -4.816, 1.277], [-6.256, -1.204, 1.277], [-2.085, -1.204, 1.277], [-4.17, -7.223, 2.112], [-6.256, -3.612, 2.112], [0.0, -7.223, 2.112], [-2.085, -3.612, 2.112], [-2.085, -10.835, 2.112], [0.0, 0.0, 2.112], [-4.17, -7.223, 4.666], [-6.256, -3.612, 4.666], [0.0, -7.223, 4.666], [-2.085, -3.612, 4.666], [-2.085, -10.835, 4.666], [0.0, 0.0, 4.666], [-6.256, -8.427, 5.5], [0.0, -4.816, 5.5], [-2.085, -8.427, 5.5], [-4.17, -4.816, 5.5], [-6.256, -1.204, 5.5], [-2.085, -1.204, 5.5], [-2.084, -1.216, 8.041], [-2.08, -8.438, 8.04], [-4.157, -4.818, 8.045], [0.0, -4.825, 8.043], [-6.248, -1.202, 8.052], [-6.259, -8.43, 8.05], [-6.252, -3.622, 8.847], [-8.347, -0.008, 8.865], [-4.161, -7.231, 8.856], [-0.008, -7.227, 8.889], [-2.069, -10.839, 8.888], [-2.074, -3.615, 8.898], [-6.259, -3.63, 11.405], [-0.028, -0.032, 11.423], [-4.17, -7.23, 11.409], [-0.04, -7.26, 11.434], [-2.044, -10.844, 11.434], [-2.053, -3.641, 11.436], [-6.242, -1.18, 12.31], [-6.252, -8.424, 12.332], [-4.179, -4.792, 12.379], [0.05, -4.852, 12.442], [-2.145, -8.435, 12.491], [-2.077, -1.248, 12.504], [-6.203, -2.963, 14.507], [1.678, -10.188, 14.512], [-3.657, -6.595, 14.509], [-6.438, -6.538, 14.504], [-3.888, -10.146, 14.508], [-0.635, -2.934, 14.516], [-0.886, -6.577, 14.518], [-3.436, -2.93, 14.515], [-1.093, -10.188, 14.525], [-4.899, -4.773, 15.899], [0.597, -4.769, 15.899], [-5.209, -8.377, 15.911], [-2.165, -4.772, 15.903], [-2.363, -8.386, 15.917], [-7.445, -1.157, 15.922], [0.418, -8.383, 15.921], [-1.92, -1.161, 15.921], [-4.74, -1.156, 15.921], [-6.215, -3.015, 17.405], [-3.668, -6.609, 17.407], [-6.446, -6.552, 17.407], [-0.886, -6.595, 17.412], [-0.655, -2.969, 17.413], [1.663, -10.224, 17.412], [-3.434, -2.972, 17.411], [-1.118, -10.208, 17.416], [-3.898, -10.167, 17.41], [-4.724, -1.173, 18.836], [-2.384, -8.394, 18.862], [-2.162, -4.783, 18.843], [-1.931, -1.178, 18.864], [0.398, -8.391, 18.847], [0.604, -4.786, 18.861], [-7.471, -1.177, 18.848], [-5.192, -8.389, 18.846], [-4.925, -4.786, 18.857], [-6.213, -2.979, 20.307], [-3.897, -10.197, 20.3], [-3.665, -6.586, 20.308], [-3.435, -2.974, 20.306], [-1.115, -10.2, 20.305], [-0.886, -6.58, 20.31], [-0.654, -2.983, 20.309], [1.665, -10.199, 20.306], [-6.447, -6.588, 20.305], [-4.698, -1.168, 21.751], [-2.398, -8.388, 21.77], [-2.159, -4.775, 21.768], [-1.929, -1.173, 21.77], [0.388, -8.389, 21.764], [0.632, -4.78, 21.773], [-7.493, -1.176, 21.764], [-5.159, -8.388, 21.755], [-4.948, -4.781, 21.775], [-6.211, -2.974, 23.204], [-3.895, -10.208, 23.193], [-3.662, -6.571, 23.203], [-3.436, -2.982, 23.207], [-1.116, -10.185, 23.19], [-0.883, -6.583, 23.204], [-0.651, -2.975, 23.208], [1.669, -10.204, 23.188], [-6.438, -6.588, 23.206]]}}, {"contact_face": "(101)", "contact_strains_percent": [2.5, -1.6], "area_angstrom2": 105.4, "formula": "Au48Cd56Cu47S56", "electron_barrier_eV": 0.86, "hole_barrier_eV": 1.31, "interface_energy_J_per_m2": 0.86, "rough_electron_barrier_at_the_opposite_face_eV": 0.19, "k_mesh": [4, 2, 1], "largest_force_eV_per_angstrom": 0.043, "relaxation_settled": true, "thickest_mixed_layer_angstrom": 0.0, "contact_atoms": 95, "contact_atoms_over_3.6_angstrom_from_the_semiconductors": 64, "structure_from_the_learned_potential": {"lattice_angstrom": [[-6.256, 3.612, 0.0], [-10.426, -10.835, 0.0], [-3.672, 0.83, 40.438]], "species": ["Cu", "Cu", "Cu", "Cu", "Cu", "Cu", "Cu", "Au", "Cu", "Au", "Au", "Au", "Au", "Au", "Au", "Au", "Au", "Au", "Au", "Au", "Au", "Au", "Au", "Au", "Cu", "Cu", "Cu", "Cu", "Cu", "Cu", "Cu", "S", "S", "S", "S", "S", "S", "S", "Cd", "Cd", "Cd", "Cd", "Cd", "Cd", "Cd", "S", "S", "S", "S", "S", "S", "S", "Cd", "Cd", "Cd", "Cd", "Cd", "Cd", "Cd", "S", "S", "S", "S", "S", "S", "S", "Cd", "Cd", "Cd", "Cd", "Cd", "Cd", "Cd", "S", "S", "S", "S", "S", "S", "S", "Cd", "Cd", "Cd", "Cd", "Cd", "Cd", "Cd", "S", "S", "S", "S", "S", "S", "S", "Cd", "Cd", "Cd", "Cd", "Cd", "Cd", "Cd", "S", "S", "S", "S", "S", "S", "S", "Cd", "Cd", "Cd", "Cd", "Cd", "Cd", "Cd", "S", "S", "S", "S", "S", "S", "S", "Cd", "Cd", "Cd", "Cd", "Cd", "Cd", "Cd", "S", "S", "S", "S", "S", "S", "S", "Cd", "Cd", "Cd", "Cd", "Cd", "Cd", "Cd", "Au", "Au", "Au", "Au", "Cu", "Cu", "Au", "Cu", "Cu", "Au", "Cu", "Au", "Cu", "Au", "Cu", "Cu", "Cu", "Cu", "Cu", "Cu", "Au", "Cu", "Au", "Au", "Au", "Cu", "Au", "Cu", "Au", "Au", "Cu", "Au", "Au", "Au", "Au", "Au", "Au", "Au", "Au", "Au", "Cu", "Cu", "Cu", "Cu", "Cu", "Cu", "Cu", "Cu", "Au", "Au", "Au", "Au", "Au", "Au", "Au", "Au", "Cu", "Cu", "Cu", "Cu", "Cu", "Cu", "Cu", "Cu"], "cartesian_positions_angstrom": [[-8.751, -7.9, -16.894], [-13.971, -7.035, -16.89], [-10.789, -2.466, -16.884], [-9.754, -5.222, -16.876], [-6.627, -0.737, -16.851], [-1.435, -1.569, -16.838], [-2.464, 1.098, -16.817], [-9.212, -0.216, -16.742], [-5.578, -3.339, -16.798], [-12.35, -4.727, -16.779], [-7.115, -5.646, -16.642], [-4.027, -1.085, -16.642], [-10.303, -10.183, -16.634], [-11.359, -7.432, -16.643], [-5.061, 1.546, -16.646], [-8.174, -2.938, -16.617], [-14.508, -5.67, -14.744], [-7.148, 0.646, -14.728], [-10.309, -3.835, -14.739], [-9.29, -6.585, -14.699], [-13.373, -8.335, -14.677], [-5.185, -4.768, -14.657], [-1.952, -0.236, -14.632], [-6.17, -2.04, -14.6], [-3.505, -2.545, -14.518], [-12.933, -3.505, -14.434], [-11.898, -5.998, -14.418], [-8.845, -1.526, -14.411], [-5.558, 2.902, -14.391], [-10.809, -8.798, -14.4], [-7.791, -4.376, -14.386], [-12.432, -4.772, -12.42], [-4.419, 2.445, -12.376], [-10.258, -1.293, -12.33], [-2.24, -1.174, -12.287], [-6.206, -1.29, -12.223], [-8.181, -4.81, -12.203], [-10.567, -8.434, -12.192], [-8.388, -7.27, -11.517], [-12.712, -7.214, -11.493], [-8.24, 0.023, -11.445], [-4.258, 0.085, -11.392], [-10.31, -3.681, -11.381], [-6.067, -3.671, -11.32], [-0.19, 0.016, -11.296], [-8.353, -7.24, -8.951], [-12.554, -7.197, -8.95], [-8.327, 0.01, -8.906], [-10.421, -3.641, -8.864], [-4.184, 0.037, -8.864], [-6.214, -3.629, -8.809], [-0.036, 0.016, -8.802], [-10.46, -8.374, -8.055], [-8.324, -4.854, -8.048], [-12.544, -4.809, -8.044], [-6.254, -1.198, -8.038], [-10.377, -1.233, -8.031], [-2.128, -1.211, -8.03], [-14.601, -8.395, -8.03], [-14.596, -8.427, -5.5], [-10.426, -8.427, -5.5], [-12.511, -4.816, -5.5], [-8.341, -4.816, -5.5], [-10.426, -1.204, -5.5], [-6.256, -1.204, -5.5], [-2.085, -1.204, -5.5], [-12.511, -7.223, -4.666], [-8.341, -7.223, -4.666], [-10.426, -3.612, -4.666], [-6.256, -3.612, -4.666], [-8.341, 0.0, -4.666], [-4.17, 0.0, -4.666], [0.0, 0.0, -4.666], [-12.511, -7.223, -2.112], [-8.341, -7.223, -2.112], [-10.426, -3.612, -2.112], [-6.256, -3.612, -2.112], [-8.341, 0.0, -2.112], [-4.17, 0.0, -2.112], [0.0, 0.0, -2.112], [-14.596, -8.427, -1.277], [-10.426, -8.427, -1.277], [-12.511, -4.816, -1.277], [-8.341, -4.816, -1.277], [-10.426, -1.204, -1.277], [-6.256, -1.204, -1.277], [-2.085, -1.204, -1.277], [-14.596, -8.427, 1.277], [-10.426, -8.427, 1.277], [-12.511, -4.816, 1.277], [-8.341, -4.816, 1.277], [-10.426, -1.204, 1.277], [-6.256, -1.204, 1.277], [-2.085, -1.204, 1.277], [-12.511, -7.223, 2.112], [-8.341, -7.223, 2.112], [-10.426, -3.612, 2.112], [-6.256, -3.612, 2.112], [-8.341, 0.0, 2.112], [-4.17, 0.0, 2.112], [0.0, 0.0, 2.112], [-12.511, -7.223, 4.666], [-8.341, -7.223, 4.666], [-10.426, -3.612, 4.666], [-6.256, -3.612, 4.666], [-8.341, 0.0, 4.666], [-4.17, 0.0, 4.666], [0.0, 0.0, 4.666], [-14.596, -8.427, 5.5], [-10.426, -8.427, 5.5], [-12.511, -4.816, 5.5], [-8.341, -4.816, 5.5], [-10.426, -1.204, 5.5], [-6.256, -1.204, 5.5], [-2.085, -1.204, 5.5], [-12.502, -4.825, 8.04], [-10.422, -8.468, 8.043], [-8.349, -4.823, 8.047], [-6.237, -1.196, 8.057], [-4.175, 2.395, 8.059], [-10.414, -1.209, 8.062], [-2.06, -1.192, 8.066], [-6.262, -3.611, 8.826], [-8.347, -7.243, 8.819], [-12.498, -7.242, 8.826], [-8.325, 0.012, 8.862], [-10.432, -3.623, 8.88], [-4.146, -0.004, 8.899], [-6.233, 3.599, 8.96], [-12.456, -7.217, 11.382], [-8.347, -7.277, 11.375], [-6.32, -3.61, 11.395], [-8.329, 0.002, 11.435], [-10.436, -3.633, 11.444], [-4.166, -0.017, 11.473], [-16.622, -7.227, 11.522], [-10.462, -1.17, 12.144], [-8.337, -4.909, 12.284], [-12.525, -4.832, 12.332], [-14.483, -8.434, 12.358], [-2.087, -1.214, 12.363], [-6.268, -1.231, 12.374], [-10.428, -8.391, 12.43], [-8.25, -6.942, 14.661], [-12.402, -8.764, 14.67], [-13.471, -6.064, 14.733], [-5.107, -2.444, 14.749], [-3.506, -0.149, 14.783], [-8.734, 0.758, 14.79], [-6.146, 0.274, 14.79], [-10.833, -6.5, 14.78], [-6.684, -4.661, 14.783], [-9.315, -4.224, 14.81], [-7.696, -1.956, 14.828], [-0.914, -0.634, 14.82], [-11.896, -3.774, 14.82], [-10.35, -1.527, 14.866], [-9.777, -9.173, 14.901], [-4.538, 2.531, 14.956], [-14.352, -4.804, 16.959], [-9.128, -5.776, 16.978], [-13.318, -7.556, 16.982], [-1.851, 0.622, 16.989], [-3.394, -1.669, 17.018], [-6.011, -1.243, 17.023], [-6.521, -6.167, 17.003], [-11.732, -5.286, 17.008], [-7.575, -3.47, 17.035], [-4.977, -3.891, 17.053], [-8.609, -0.748, 17.036], [-7.042, 1.486, 17.024], [-10.725, -7.979, 17.045], [-4.45, 0.995, 17.075], [-10.182, -3.037, 17.055], [-15.922, -7.079, 17.067], [-10.004, -4.518, 19.253], [-5.857, -2.71, 19.284], [-13.138, -9.025, 19.258], [-8.957, -7.225, 19.244], [-11.061, -1.806, 19.265], [-6.879, 0.012, 19.26], [-1.664, -0.888, 19.247], [-14.164, -6.314, 19.231], [-7.406, -4.972, 19.216], [-3.237, -3.142, 19.23], [-10.522, -9.47, 19.237], [-12.61, -4.057, 19.192], [-8.452, -2.24, 19.217], [-4.268, -0.48, 19.25], [-5.308, 2.262, 19.24], [-11.566, -6.757, 19.217], [-8.258, -3.714, 21.419], [-4.106, -1.946, 21.454], [-11.393, -8.252, 21.408], [-7.205, -6.451, 21.422], [-9.299, -1.025, 21.424], [-5.124, 0.781, 21.434], [-6.177, 3.469, 21.432], [-12.402, -5.526, 21.411], [-5.664, -4.227, 21.522], [-7.755, 1.233, 21.52], [-8.778, -8.744, 21.489], [-10.868, -3.28, 21.541], [-6.711, -1.444, 21.516], [-2.542, 0.316, 21.525], [-14.007, -7.791, 21.534], [-9.819, -5.972, 21.49]]}, "structure_relaxed_in_r2scan": {"lattice_angstrom": [[-6.256, 3.612, 0.0], [-10.426, -10.835, 0.0], [-3.685, 0.82, 40.456]], "species": ["Cu", "Cu", "Cu", "Cu", "Cu", "Cu", "Cu", "Au", "Cu", "Au", "Au", "Au", "Au", "Au", "Au", "Au", "Au", "Au", "Au", "Au", "Au", "Au", "Au", "Au", "Cu", "Cu", "Cu", "Cu", "Cu", "Cu", "Cu", "S", "S", "S", "S", "S", "S", "S", "Cd", "Cd", "Cd", "Cd", "Cd", "Cd", "Cd", "S", "S", "S", "S", "S", "S", "S", "Cd", "Cd", "Cd", "Cd", "Cd", "Cd", "Cd", "S", "S", "S", "S", "S", "S", "S", "Cd", "Cd", "Cd", "Cd", "Cd", "Cd", "Cd", "S", "S", "S", "S", "S", "S", "S", "Cd", "Cd", "Cd", "Cd", "Cd", "Cd", "Cd", "S", "S", "S", "S", "S", "S", "S", "Cd", "Cd", "Cd", "Cd", "Cd", "Cd", "Cd", "S", "S", "S", "S", "S", "S", "S", "Cd", "Cd", "Cd", "Cd", "Cd", "Cd", "Cd", "S", "S", "S", "S", "S", "S", "S", "Cd", "Cd", "Cd", "Cd", "Cd", "Cd", "Cd", "S", "S", "S", "S", "S", "S", "S", "Cd", "Cd", "Cd", "Cd", "Cd", "Cd", "Cd", "Au", "Au", "Au", "Au", "Cu", "Cu", "Au", "Cu", "Cu", "Au", "Cu", "Au", "Cu", "Au", "Cu", "Cu", "Cu", "Cu", "Cu", "Cu", "Au", "Cu", "Au", "Au", "Au", "Cu", "Au", "Cu", "Au", "Au", "Cu", "Au", "Au", "Au", "Au", "Au", "Au", "Au", "Au", "Au", "Cu", "Cu", "Cu", "Cu", "Cu", "Cu", "Cu", "Cu", "Au", "Au", "Au", "Au", "Au", "Au", "Au", "Au", "Cu", "Cu", "Cu", "Cu", "Cu", "Cu", "Cu", "Cu"], "cartesian_positions_angstrom": [[-8.757, -7.899, -16.942], [-13.972, -7.046, -16.932], [-10.797, -2.463, -16.931], [-9.758, -5.244, -16.937], [-6.633, -0.75, -16.887], [-1.442, -1.565, -16.88], [-2.469, 1.086, -16.856], [-9.218, -0.219, -16.74], [-5.588, -3.328, -16.834], [-12.361, -4.746, -16.776], [-7.127, -5.663, -16.649], [-4.037, -1.094, -16.624], [-10.3, -10.194, -16.64], [-11.362, -7.442, -16.661], [-5.074, 1.53, -16.648], [-8.194, -2.952, -16.625], [-14.488, -5.662, -14.8], [-7.145, 0.651, -14.762], [-10.314, -3.852, -14.804], [-9.282, -6.597, -14.733], [-13.344, -8.33, -14.718], [-5.172, -4.771, -14.699], [-1.918, -0.235, -14.654], [-6.168, -2.056, -14.617], [-3.502, -2.553, -14.517], [-12.926, -3.498, -14.414], [-11.887, -6.008, -14.405], [-8.845, -1.552, -14.426], [-5.511, 2.877, -14.391], [-10.786, -8.791, -14.376], [-7.794, -4.402, -14.37], [-12.429, -4.764, -12.404], [-4.426, 2.447, -12.344], [-10.254, -1.256, -12.313], [-2.262, -1.165, -12.277], [-6.225, -1.293, -12.215], [-8.158, -4.799, -12.161], [-10.562, -8.424, -12.151], [-8.381, -7.257, -11.518], [-12.717, -7.21, -11.507], [-8.241, 0.042, -11.433], [-4.276, 0.087, -11.409], [-10.306, -3.658, -11.418], [-6.055, -3.658, -11.304], [-0.202, 0.019, -11.318], [-8.353, -7.238, -8.935], [-12.558, -7.194, -8.941], [-8.327, 0.013, -8.886], [-10.421, -3.637, -8.874], [-4.187, 0.04, -8.866], [-6.214, -3.624, -8.787], [-0.042, 0.018, -8.804], [-10.463, -8.376, -8.062], [-8.329, -4.85, -8.055], [-12.537, -4.807, -8.049], [-6.249, -1.191, -8.04], [-10.375, -1.238, -8.035], [-2.13, -1.203, -8.034], [-14.608, -8.393, -8.035], [-14.596, -8.427, -5.5], [-10.426, -8.427, -5.5], [-12.511, -4.816, -5.5], [-8.341, -4.816, -5.5], [-10.426, -1.204, -5.5], [-6.256, -1.204, -5.5], [-2.085, -1.204, -5.5], [-12.511, -7.223, -4.666], [-8.341, -7.223, -4.666], [-10.426, -3.612, -4.666], [-6.256, -3.612, -4.666], [-8.341, 0.0, -4.666], [-4.17, 0.0, -4.666], [0.0, 0.0, -4.666], [-12.511, -7.223, -2.112], [-8.341, -7.223, -2.112], [-10.426, -3.612, -2.112], [-6.256, -3.612, -2.112], [-8.341, 0.0, -2.112], [-4.17, 0.0, -2.112], [0.0, 0.0, -2.112], [-14.596, -8.427, -1.277], [-10.426, -8.427, -1.277], [-12.511, -4.816, -1.277], [-8.341, -4.816, -1.277], [-10.426, -1.204, -1.277], [-6.256, -1.204, -1.277], [-2.085, -1.204, -1.277], [-14.596, -8.427, 1.277], [-10.426, -8.427, 1.277], [-12.511, -4.816, 1.277], [-8.341, -4.816, 1.277], [-10.426, -1.204, 1.277], [-6.256, -1.204, 1.277], [-2.085, -1.204, 1.277], [-12.511, -7.223, 2.112], [-8.341, -7.223, 2.112], [-10.426, -3.612, 2.112], [-6.256, -3.612, 2.112], [-8.341, 0.0, 2.112], [-4.17, 0.0, 2.112], [0.0, 0.0, 2.112], [-12.511, -7.223, 4.666], [-8.341, -7.223, 4.666], [-10.426, -3.612, 4.666], [-6.256, -3.612, 4.666], [-8.341, 0.0, 4.666], [-4.17, 0.0, 4.666], [0.0, 0.0, 4.666], [-14.596, -8.427, 5.5], [-10.426, -8.427, 5.5], [-12.511, -4.816, 5.5], [-8.341, -4.816, 5.5], [-10.426, -1.204, 5.5], [-6.256, -1.204, 5.5], [-2.085, -1.204, 5.5], [-12.505, -4.821, 8.021], [-10.418, -8.473, 8.028], [-8.348, -4.822, 8.03], [-6.237, -1.198, 8.043], [-4.171, 2.387, 8.042], [-10.414, -1.206, 8.05], [-2.054, -1.201, 8.054], [-6.263, -3.612, 8.843], [-8.348, -7.24, 8.826], [-12.497, -7.24, 8.814], [-8.323, 0.005, 8.887], [-10.432, -3.623, 8.882], [-4.141, -0.013, 8.908], [-6.226, 3.593, 8.965], [-12.447, -7.21, 11.34], [-8.354, -7.284, 11.357], [-6.327, -3.615, 11.388], [-8.325, -0.015, 11.443], [-10.443, -3.646, 11.42], [-4.148, -0.028, 11.458], [-16.595, -7.241, 11.509], [-10.475, -1.192, 12.181], [-8.352, -4.918, 12.314], [-12.529, -4.841, 12.346], [-14.444, -8.443, 12.376], [-2.059, -1.223, 12.368], [-6.25, -1.239, 12.411], [-10.443, -8.402, 12.419], [-8.245, -6.925, 14.684], [-12.397, -8.748, 14.673], [-13.452, -6.04, 14.766], [-5.106, -2.436, 14.775], [-3.502, -0.133, 14.784], [-8.731, 0.766, 14.806], [-6.137, 0.282, 14.819], [-10.816, -6.493, 14.78], [-6.669, -4.664, 14.784], [-9.302, -4.216, 14.843], [-7.691, -1.942, 14.846], [-0.92, -0.632, 14.847], [-11.88, -3.753, 14.831], [-10.337, -1.52, 14.898], [-9.769, -9.163, 14.904], [-4.527, 2.549, 14.972], [-14.353, -4.79, 16.989], [-9.127, -5.765, 17.018], [-13.323, -7.553, 17.006], [-1.853, 0.642, 17.023], [-3.388, -1.653, 17.014], [-6.004, -1.241, 17.044], [-6.521, -6.156, 17.007], [-11.732, -5.276, 17.0], [-7.564, -3.461, 17.039], [-4.969, -3.877, 17.074], [-8.602, -0.738, 17.045], [-7.038, 1.495, 17.052], [-10.732, -7.973, 17.031], [-4.45, 1.004, 17.078], [-10.176, -3.027, 17.085], [-15.929, -7.065, 17.066], [-10.03, -4.52, 19.281], [-5.879, -2.715, 19.302], [-13.168, -9.028, 19.279], [-8.982, -7.227, 19.262], [-11.085, -1.807, 19.288], [-6.898, 0.006, 19.273], [-1.69, -0.894, 19.266], [-14.188, -6.319, 19.246], [-7.433, -4.972, 19.208], [-3.257, -3.142, 19.217], [-10.545, -9.47, 19.232], [-12.635, -4.068, 19.174], [-8.48, -2.248, 19.21], [-4.29, -0.49, 19.239], [-5.336, 2.257, 19.226], [-11.588, -6.763, 19.199], [-8.253, -3.705, 21.42], [-4.096, -1.944, 21.444], [-11.394, -8.251, 21.394], [-7.202, -6.448, 21.401], [-9.286, -1.02, 21.412], [-5.119, 0.779, 21.419], [-6.175, 3.466, 21.413], [-12.397, -5.523, 21.388], [-5.658, -4.229, 21.546], [-7.743, 1.226, 21.548], [-8.776, -8.749, 21.505], [-10.866, -3.282, 21.569], [-6.698, -1.446, 21.541], [-2.539, 0.311, 21.549], [-14.008, -7.798, 21.568], [-9.817, -5.981, 21.513]]}}], "notes_on_the_results": {"notes": ["in cell 2 the two interfaces together are rich in the semiconductor's anions, as the search could choose among a face's endings and add atoms; a real contact with fewer to draw on could have another barrier", "the search could add or remove atoms at the chemical potentials given, as if from a reservoir, and the interface energy includes what that gained; had the two crystals been their only source, with pure elements left over, the same cells would give 0.86 J/m², or less if those elements reacted in turn", "the calculated gap is 0.2 to 0.4 eV narrower than the measured one"]}, "run_times": ["structure search with the learned potential PET-MAD, 6 runs (114 to 207 atoms): 483 to 975 s each on 16 vCPUs (AMD EPYC, Intel Xeon).", "r²SCAN relaxation in our DFT code, 3 runs (114 to 184 atoms): 155 to 484 s each on 16 vCPUs (AMD EPYC, Intel Xeon).", "r²SCAN single point in our DFT code (114 atoms): 567 s on 16 vCPUs (AMD EPYC).", "r²SCAN single point in our DFT code, 3 runs (170 to 207 atoms): 224 to 1,171 s each on 60 vCPUs (AMD EPYC, Intel Xeon).", "r²SCAN relaxation in our DFT code (207 atoms): 197 s on 60 vCPUs (AMD EPYC)."]}